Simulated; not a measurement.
{"formula": "AgIn5Te4Se4", "space_group": "P-42m", "property": "electronic permittivity and Born charges", "method": {"name": "HSE06 perturbation theory, with the ions held, on the structure from r²SCAN+rVV10", "program": "dft", "known_error": "In our tests of HSE06 on 19 crystals without moments, the electronic permittivity was typically 2% from the measured one, and at worst 35% too low."}, "notes": ["The structure's stability wasn't tested in HSE06.", "The values leave out spin–orbit coupling.", "The remaining notes are on the crystal's structure and ground state.", "r²SCAN+rVV10 puts Cu's and Ag's filled d levels too high, so such a compound's gap is typically 0.6 to 1.1 eV too narrow, and can close."], "caution": "Some of these results are doubtful; see the notes after them.", "structure": {"cell": {"a": 6.08, "c": 11.983}, "sites": [["Ag", "1a", 0, 0, 0], ["In", "1b", 0.5, 0.5, 0.5], ["In", "4m", 0, 0.5, 0.2634], ["Te", "4n", 0.2735, 0.2735, 0.1215], ["Se", "4n", 0.2318, 0.2318, 0.6023]], "relaxed_in": "r²SCAN+rVV10", "starting_structure": "a calculated one, made by putting other elements into a structure from the Materials Project or the Crystallography Open Database and relaxing it with the learned potential PET-OMat"}, "values": {"electronic_permittivity": null, "refractive_index": null, "principal_refractive_indices": null, "birefringence": null, "reflectance_below_the_gap": null, "electronic_polarisability_Å3_per_formula_unit": null, "electronic_permittivity_tensor": null, "born_charges_e": null}, "ground_state": {"method": "r²SCAN+rVV10", "program": "dft", "energy_above_hull_meV_per_atom": 11, "magnetic_order": "none"}, "notes_on_the_results": {"notes": ["The numbers that follow are only as calculated, and are too unsure to count as results. The response to a field didn't converge with the k-points of our usual mesh, and no finer one was run.", "Electronic permittivity ε∞, with the ions held: 7.39 in the plane of a and b and 7.29 along c, with a mean of 7.35. Well below the gap and above the vibrations, the mean gives a refractive index of 2.712, and the birefringence is 0.019, with the lower index for a field along c.", "Born charges in e, as means over directions: Ag +0.97, In1 +2.86 (principal values +2.58, +2.58 and +3.41), In2 +2.83 (principal values +2.45, +2.81 and +3.23), Te −1.51 (principal values −2.45, −1.34 and −0.73), Se −2.28 (principal values −2.88, −2.69 and −1.27).", "Where the gap without exact exchange is narrow or closed, as it is here, HSE06's electronic permittivity can be far off."]}, "run_times": {"this_property": ["HSE06 single point (14 atoms, 18 k-points): 34 s on 16 vCPUs (AMD EPYC).", "HSE06 DFPT permittivity and Born charges with their ground state (14 atoms, 18 k-points): 16 min on 32 vCPUs (AMD EPYC).", "Together these used 8.5 vCPU-hours."]}}